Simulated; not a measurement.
{"formula": "Mg5CdO6", "space_group": "C2/m", "property": "point defect", "of": {"defect": "Al on Mg's site", "site": ["Mg", "2a", 0, 0, 0]}, "method": {"name": "HSE06 supercell at one k-point, with the atoms held where r²SCAN left them after a search in PBEsol, and corrected for its size", "program": "VASP 6.6.1, with our DFT code for the band gap and the permittivities, and pydefect 0.10.1 for the correction"}, "notes": ["Charges from +1 to −1 were calculated, in a supercell of 96 atoms whose images lie 10.6 Å apart. There, at one mean-value k-point, away from Γ, VASP relaxed twelve defect structures with PBEsol, and then, with r²SCAN, the best at each charge that the defect held. A relaxation stops, often at its first step in the second functional, once it is predicted to gain under 4 meV more in the first or 8 meV in the second, and that gain is counted. One that runs out of steps may have up to 50 meV left. The size correction (after Kumagai and Oba) uses a static permittivity of 12.3 to 13.0 by axis. Of three sites it is on the one that is lowest at a charge of +1, by 0.00 and 0.10 eV in PBEsol. Its other charges were started only there, and on another site its levels may differ.", "Only the nearest neighbours are listed, so longer bonds may be left out.", "The remaining notes are on the crystal's structure and ground state.", "The gap in r²SCAN is typically 20 to 30% too narrow, by our tests."], "caution": "Some of these results are doubtful; see the notes after them.", "values": {"host_band_gap_eV": 4.55, "stable_charges": [1, 0], "transition_levels": [{"charges": "+1/0", "above_valence_band_eV": 4.53, "below_conduction_band_eV": 0.03, "kind": "shallow donor"}]}, "structure": {"cell": {"a": 5.284, "b": 9.145, "c": 5.275, "beta": 109.63}, "sites": [["Mg", "2a", 0, 0, 0], ["Mg", "4g", 0, 0.3331, 0], ["Mg", "4h", 0, 0.1675, 0.5], ["Cd", "2d", 0, 0.5, 0.5], ["O", "4i", 0.2371, 0, 0.7657], ["O", "8j", 0.2373, 0.1761, 0.2434]], "relaxed_in": "r²SCAN", "starting_structure": "a calculated one from the Alexandria database"}, "ground_state": {"method": "r²SCAN", "program": "our DFT code", "energy_above_hull_meV_per_atom": 55, "magnetic_order": "none"}, "notes_on_the_results": {"notes": ["VASP then ran HSE06 on two of the defect's structures and on the perfect cell, with the atoms held. Those are the states that were stable in r²SCAN or might become so, and the hybrid hasn't tested any other charge. The valence-band top is the perfect cell's highest level, moved by r²SCAN's step from its k-point to the true top, and the gap of 4.6 eV is HSE06's by our DFT code.", "As the Fermi level rises through the gap, the defect's charge goes from +1 to 0. (+1/0) is shallow: no deeper state of its electron was found, and a hydrogen-like model with a calculated band mass of 0.34 free-electron masses binds it by roughly 0.029 eV. No negative state was found to be stable in the gap.", "Counting from the valence-band top, the study from r²SCAN's energies, in the same gap, has (+1/0) shallow, about 0.029 eV from the conduction-band bottom by a hydrogen-like model.", "At a charge of +1, it has 6 O at 1.92 to 2.02 Å, where Mg had 6 O at 2.03 to 2.18 Å.", "In HSE06 some of the charge is in a band at a charge of 0, so that state is left out.", "At a charge of −1 the extra electrons spread widely from each of the search's usual starting structures that settled in PBEsol, whose conduction band lies too low. So four distorted starting structures were relaxed again at a k-point where that band lies 0.78 eV higher. None gave a settled structure with those electrons localised in the gap. A DX centre isn't ruled out.", "These further numbers aren't settled. A state at a charge of 0 isn't counted, since some of the charge is in a band. If it is counted, then by HSE06's own states, at +1 and 0, (+1/0) lies 0.51 eV inside the conduction band. The energy of so spread an electron depends on the cell. At its one k-point, the perfect crystal's lowest empty level lies 0.86 eV above the conduction-band bottom, and the electron gains up to 0.14 eV by exchange with itself.", "A shallow level's depth isn't the hybrid's own, since the model takes its mass and permittivity from the study in r²SCAN. HSE06 often makes so wide a gap too narrow, by a few tenths of an eV or, in the widest, by over 2 eV, so levels may lie further from one edge or both than is given, and one just inside the true gap may be missed."], "on_the_method": {"known_error": "Twenty donors' levels were 0.13 eV from measured ones on average, but the eight deeper than 0.1 eV were 0.3 off and the worst 1.2."}}, "run_times": {"this_property": ["Our DFT code, r²SCAN single point (12 atoms, 100 k-points): 6 s on 4 vCPUs (AMD EPYC).", "Our DFT code, HSE06 single point with band energies (12 atoms, 36 k-points, bands at 1 k-point): 17 s on 16 vCPUs (AMD EPYC).", "Our DFT code, r²SCAN single point with band energies (12 atoms, 180 k-points, bands at 4 k-points): 9 s on 4 vCPUs (AMD EPYC).", "Our DFT code, r²SCAN DFPT Γ-point phonons, permittivity and Born charges with their ground state (12 atoms, 100 k-points, further k-points of its own for the field's response): 24 s on 16 vCPUs (AMD EPYC).", "pydefect, finite-size charge corrections, 15 runs: 2 to 3 s each on 4 vCPUs, summing to 39 s.", "Its runs, timed or not, include those on the perfect crystal, and the semilocal search for the defect's structures."]}}